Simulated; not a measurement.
{"step": "SiH3I* → SiH2I* + H*", "face": "CoSi₂(110)", "about": "Part of a network of reactions for the thermal atomic layer deposition of CoSi2 on itself. The slab was cut from the crystal at rev-vdW-DF2's lattice (a = 5.349 Å), and is 7.6 Å thick, with its lowest 60% of atoms held and Co and Si outermost. In rev-vdW-DF2 its surface energy is 16% above that of the lowest face that was tried, (111), at chemical potentials midway between those of the film's equilibria with its two neighbouring solids. In rev-vdW-DF2's tests of this slab with Cl, CO and an adatom, a finer k-mesh than the energies' moved an energy of adsorption by up to 0.03 eV (1.8%), a wider cell (where the site was the same) by 0.02 eV (1.3%), and more held layers by 0.03 eV (1.8%), where the percentages are of those energies' mean size.", "method": "Plane-wave PAW DFT in our DFT code. rev-vdW-DF2 made the structures and vibrations, from starts that learned potentials proposed, and r²SCAN+rVV10, optB88-vdW and RPBE are single points on those structures. optB88-vdW is close kin to rev-vdW-DF2, so their agreement shows little, and RPBE has no dispersion, so it binds large fragments too weakly. A star marks what is adsorbed. Each fragment is alone in its cell on a clean face, where a film that grows is crowded and rough. Energies are electronic, with no zero-point energy unless they say so. The slab is Co30Si60, with its lowest 54 atoms held, in a cell of 1.21 nm² by 25 Å, with a dipole correction. Its k-mesh is 2×2 shifted for structures and 3×3 shifted for energies, which are extrapolated from a Gaussian smearing of 0.2 eV. Each energy had a search for lower electronic states. rev-vdW-DF2's also tested for a magnet, and the other methods have spin only where it found one. Wavenumbers are with the slab held still, so by the reduced mass the stretch of a bond to one of its atoms is too low, by up to about half where that atom is much the lighter. Reactants and products are each at their lowest found, and apart, from runs that aren't among those timed here. For a metal complex that any cycle doses, a whole silane, H2, O2, O3 and N2O, that is only among the forms in which it lands from the gas. Free molecules and solids were relaxed in rev-vdW-DF2 too, in cells and meshes of their own, and each method has one cutoff for them and the slab. Atoms count as bonded within 1.22 times the sum of their covalent radii plus 0.1 Å, and hollows of different stacking aren't told apart.", "search": "The learned potential PET-MAD began 18 scans and 40 guesses with the bonds half made, and refined the lowest, which it also tried at 24 other places. Another learned potential climbed from 32 copies of the lowest tops. A second search began from a low pose of SiH3I* that DFT had relaxed. DFT tried 3 of the lowest paths, and a lower one may exist. Moves between sites and conformers are taken to be faster than the step. One calculator jumped between all these structures, which is the likely cause of any warning on its trajectory's energy.", "known_errors": ["Against 15 barriers of small molecules on Ru, Rh, Ir and NiAl, derived from measurements (three are those of functionals that match molecular beams, one of them RPBE), the mean absolute error was 0.41 eV (46% of the mean size) in rev-vdW-DF2, 0.50 (55%) in r²SCAN+rVV10, 0.35 (39%) in optB88-vdW and 0.16 (18%) in RPBE. On average rev-vdW-DF2 put the 7 from the gas 0.56 eV (77%) too low, the 5 splittings on the surface 0.29 eV (31%) too low and the 3 recombinations 0.28 eV (22%) too high. In rev-vdW-DF2, 29 differences between them of over 0.2 eV (0.87 on average) were 58% off, and 86% had the right sign. So rev-vdW-DF2 missed our pass mark (0.2 eV and 25%, with differences under 50% off and 85% right in sign). RPBE met it. Trends between faces are barely tested. No measured case had a halogen, a precursor or a large ligand, or was on Mo or a silicide.", "A random 162 steps were searched again on PET-MAD alone, about three times as hard and from another seed. In rev-vdW-DF2 its top was over 0.1 eV lower (about 14% of a typical barrier) in 24, and that much higher in 11. Only 10 of the lower ones were converged saddles that lead to the products, and those were at most 0.5 eV lower.", "As a test of the program alone, VASP made r²SCAN+rVV10 single points on the same structures for 1099 steps of smaller fragments without spin. Its barriers differed from our DFT code's by a mean 0.004 eV (0.6% of their mean size), and by at most 0.03."], "outcome": "The top is a saddle that was converged on DFT's forces, with a negative curvature along its mode. DFT relaxations from its two sides gave the structures before and after it. Those could stop at 0.05 eV/Å, so either may be a shelf and no true minimum.", "top_above_the_reactants_eV": {"rev-vdW-DF2": 0.08, "r²SCAN+rVV10": 0.02, "optB88-vdW": 0.12, "RPBE": 0.11, "range": "0.10 eV, of values near zero (0.10 eV without RPBE)"}, "top_above_the_free_molecule_eV": {"rev-vdW-DF2": -1.36, "r²SCAN+rVV10": -1.7, "optB88-vdW": -1.24, "RPBE": -0.43, "range": "1.27 eV, 107% of their mean size (0.46 eV without RPBE)", "signs": "agree"}, "reaction_energy_eV": {"rev-vdW-DF2": -0.11, "r²SCAN+rVV10": -0.12, "optB88-vdW": -0.12, "RPBE": -0.16, "range": "0.05 eV, 39% of their mean size (0.01 eV without RPBE)", "signs": "agree"}, "rates": {"about": "By transition-state theory, at kT/h over the highest in free energy of the top and the two sides, with no tunnelling, diffusion or count of equivalent paths. Where two fragments meet, a constant is per site, and is to be multiplied by both coverages. The adsorbate's atoms vibrate harmonically on a rigid slab, with imaginary modes and those under 50 cm⁻¹ raised to that, which understates the entropy of what is loosely bound.", "°C": [200, 300, 400], "forward": {"rev-vdW-DF2_zero_point_change_to_the_top_eV": -0.05, "rev-vdW-DF2_prefactor_over_the_top_at_300_°C_per_s": "1.1e+13", "log10_rate_constant_per_s": {"rev-vdW-DF2": [12.6, 12.8, 12.8], "r²SCAN+rVV10": [13.0, 13.1, 13.1], "optB88-vdW": [12.3, 12.4, 12.6], "RPBE": [12.3, 12.5, 12.6], "range": [0.7, 0.7, 0.5], "range_without_RPBE": [0.7, 0.7, 0.5]}}, "backward": {"rev-vdW-DF2_zero_point_change_to_the_top_eV": -0.04, "rev-vdW-DF2_prefactor_over_the_top_at_300_°C_per_s": "7.8e+12", "log10_rate_constant_per_s": {"rev-vdW-DF2": [11.3, 11.6, 11.8], "r²SCAN+rVV10": [11.5, 11.8, 12.1], "optB88-vdW": [10.8, 11.2, 11.5], "RPBE": [10.4, 10.9, 11.2], "range": [1.1, 0.9, 0.9], "range_without_RPBE": [0.7, 0.6, 0.6]}}, "from_the_gas": {"about": "Of an ideal gas that is trapped at every collision, and then either leaves or takes this step, on 15 sites a nm².", "collisions_per_site_and_s_at_10_Pa": [6400.0, 5800.0, 5400.0], "log10_chance_per_collision": {"rev-vdW-DF2": [0.0, 0.0, 0.0], "r²SCAN+rVV10": [0.0, 0.0, 0.0], "optB88-vdW": [0.0, 0.0, 0.0], "RPBE": [0.0, -0.1, -0.3], "range": [0.0, 0.1, 0.3], "range_without_RPBE": [0.0, 0.0, 0.0]}}}, "in_rev-vdW-DF2": {"apart": {"SiH3I*": "Si to 1 Co and 1 Si; H to 1 Co; I to 1 Co and 1 Si", "H*": "H to 1 Co and 1 Si", "SiH2I*": "Si to 1 Co; I to 1 Co"}, "along_the_path": {"before": {"eV_against_the_top_on_the_structures_mesh": -0.05, "parting_Si1–H3_Å": 1.77, "bonded": "Si to 1 Co and 1 Si; H to 1 Co; I to 1 Co and 1 Si"}, "top": {"eV_against_the_top_on_the_structures_mesh": 0.0, "parting_Si1–H3_Å": 2.16, "bonded": "Si to 1 Co; H to 1 Co; I to 1 Co and 1 Si"}, "after": {"eV_against_the_top_on_the_structures_mesh": -0.02, "parting_Si1–H3_Å": 2.49, "bonded": "Si to 1 Co and 1 Si; H to 1 Co and 1 Si; I to 1 Co"}}, "at_the_top": {"bonds_to_the_slab_Å": {"Si1–Co(s)": [2.21], "H3–Co(s)": [1.55], "I5–Co(s)": [2.73], "I5–Si(s)": [3.1]}, "own_bonds_Å": {"Si1–H2": 1.5, "Si1–H4": 1.5, "Si1–I5": 2.78}, "bader_charge_e": -0.11, "bader_charges_e": {"Si1": 1.69, "H2": -0.64, "H3": -0.23, "H4": -0.64, "I5": -0.3}, "work_function_eV": {"clean": 5.09, "with_it": 4.85}, "d_band_centre_of_the_bonded_atoms_when_clean_eV": -1.17, "largest_move_of_a_slab_atom_Å": 0.18, "wavenumbers_cm-1": "396i 17 65 80 103 181 311 428 465 609 690 923 1727 2094 2105", "structure_Å": "Si1 0.00 0.00 2.13; H2 0.27 -1.15 3.05; H3 -1.99 -0.26 1.33; H4 -0.44 1.14 3.00; I5 2.66 0.80 2.33; Co(s) -0.98 -0.34 0.17; Co(s) 4.01 1.42 0.04; Si(s) 3.56 -0.84 -0.13"}}, "doubts": ["Some of these results are doubtful; see the notes after them."], "notes_on_the_results": {"doubts": ["On PET-MAD the molecule broke as it landed in 26 of 40 tries, so it probably also has a faster way to split than this one."]}, "run_times": ["a search for a fragment's poses with the learned potential PET-MAD (95 atoms): 465 s on 16 vCPUs (Intel Xeon).", "a search for a step's saddles with the learned potential PET-MAD, 2 runs (95 atoms): 2,120 to 2,282 s each on 16 vCPUs (Intel Xeon).", "rev-vdW-DF2 search for a saddle and its ends in our DFT code, with the learned potential PET-MAD choosing the steps, 3 runs (95 atoms): 226 to 2,964 s each on 16 vCPUs (AMD EPYC, Intel Xeon).", "rev-vdW-DF2 relaxation of a slab in our DFT code (90 atoms): 25 s on 16 vCPUs (AMD EPYC).", "rev-vdW-DF2 single point on a slab in our DFT code, with a search for lower electronic states, 3 runs (90 to 95 atoms): 59 to 646 s each on 16 vCPUs (AMD EPYC, Intel Xeon).", "r²SCAN+rVV10 single point on a slab in our DFT code, with a search for lower electronic states, 2 runs (90 to 95 atoms): 132 to 420 s each on 16 vCPUs (AMD EPYC, Intel Xeon).", "optB88-vdW single point on a slab in our DFT code, with a search for lower electronic states, 2 runs (90 to 95 atoms): 46 to 154 s each on 16 vCPUs (AMD EPYC, Intel Xeon).", "RPBE single point on a slab in our DFT code, with a search for lower electronic states, 2 runs (90 to 95 atoms): 38 to 85 s each on 16 vCPUs (AMD EPYC, Intel Xeon).", "searches for saddles and their ends with a learned potential, and not DFT (95 atoms): 23 s on one shared H100.", "rev-vdW-DF2 force constants of an adsorbate by finite differences in our DFT code (95 atoms): 329 s on 16 vCPUs (AMD EPYC)."]}